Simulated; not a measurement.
{"formula": "Na2YIO6", "space_group": "P2_1/c", "property": "orbital make-up of the electronic states", "method": {"name": "r²SCAN, with Löwdin's projections of the states", "program": "our DFT code", "known_error": "In our tests on 61 crystals, our DFT code and VASP agreed within 0.05 eV on a centre and 1 point on a share nine times in ten, but another choice of orbitals often changes a share by 10 to 60% of itself, and typically moves a centre by 0.1 eV, or by 0.3 for an early metal's d and 0.7 for a metal's p."}, "notes": ["Our DFT code projects the states on free atoms' orbitals, made orthogonal by Löwdin's method, and our own script averages over energy, so counts and shares are approximate.", "A shell's centre is the mean energy of the middle 80% of its filled states, over all its element's atoms, and its marks are the means around their 10% and 90% points. Its count includes its share of the bonds, so a formally empty shell has one too.", "What a shell has below the lowest energy that is counted, as in the 2s bands of N, O and F, is left out, so its count can be short.", "Energies are from the valence-band top, and states are counted down to −12 eV. A shell may have gaps between its marks, so its centre is a mean and needn't be a level. Weight in a distant band can pull a mark far out, and the centre too.", "The shares of the highest filled and the lowest empty state are means over any states that are degenerate with them. Those within 0.3 eV can differ, since a flatter band nearby can outweigh that state.", "The rest of the states lies in shells that aren't named, such as most elements' outer s, or in no orbital, as between the atoms. Most metals' empty p shells aren't projected on, so their neighbours' counts and shares take in part of that weight.", "The d shell of Y is wide enough to take in part of the neighbours' states, so its weight in the filled states can be too high.", "These states are calculated without spin–orbit coupling, which would split I 5p.", "The remaining notes are on the crystal's structure and ground state.", "The gap in r²SCAN is typically 20 to 30% too narrow, by our tests."], "structure": {"cell": {"a": 5.57, "b": 5.678, "c": 9.698, "beta": 124.89}, "sites": [["Na", "4e", 0.258, 0.038, 0.7492], ["Y", "2a", 0, 0, 0], ["I", "2d", 0.5, 0, 0.5], ["O", "4e", 0.1841, 0.0289, 0.2737], ["O", "4e", 0.2718, 0.6852, 0.0436], ["O", "4e", 0.3714, 0.2286, 0.05]], "relaxed_in": "r²SCAN", "starting_structure": "a calculated one from the Alexandria database"}, "values": {"filled_shells": {"Y 4d": {"electrons_per_atom": 1.2, "centre_eV": -2.79, "lower_mark_eV": -6.6, "upper_mark_eV": -0.7}, "I 5p": {"electrons_per_atom": 1.4, "centre_eV": -5.76, "lower_mark_eV": -6.1, "upper_mark_eV": -5.4}, "O 2p": {"electrons_per_atom": 5.0, "centre_eV": -1.89, "lower_mark_eV": -5.2, "upper_mark_eV": -0.2}}, "shares_within_0.3_eV_of_the_valence_band_top_percent": {"O 2p": 98, "Y 4d": 1, "the rest": 1}, "shares_within_0.3_eV_of_the_conduction_band_bottom_percent": {"O 2p": 43, "Y 4d": 20, "the rest": 37}, "shares_of_the_highest_filled_state_percent": {"O 2p": 99, "the rest": 1}, "shares_of_the_lowest_empty_state_percent": {"O 2p": 41, "Y 4d": 23, "the rest": 36}}, "ground_state": {"method": "r²SCAN", "program": "our DFT code", "energy_above_hull_meV_per_atom": 0, "magnetic_order": "none"}, "run_times": {"this_property": ["Our DFT code, r²SCAN single point with density of states (20 atoms, 100 k-points, 700-point k-mesh for the density of states): 34 s on 16 vCPUs (Intel Xeon)."]}}